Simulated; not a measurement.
{"formula": "RbK2In3F12", "space_group": "R-3m", "property": "refractive index and optical absorption", "method": {"name": "r²SCAN by independent particles, moved to HSE06's gap, without excitons, local fields, phonons or spin–orbit coupling", "program": "dft", "known_error": "In our tests on 54 crystals with direct gaps over 1.2 eV, it missed the refractive index measured below the gap by 3% on average, while Abbe numbers were about a quarter too high, and absorption near the edge was often only half the measured."}, "notes": ["The onsets rest on HSE06's gap, which is too narrow in such halides, and leave out excitons, which lower a real edge and so take back part of that error. In our tests on five, that gap lay from 1.5 eV under the measured edge of absorption to 0.3 above it.", "The remaining notes are on the crystal's structure and ground state.", "The gap of a halide in r²SCAN is typically 25 to 35% too narrow, by our tests."], "values": {"refractive_index_at_long_wavelengths": 1.4, "electronic_permittivity": 1.96, "refractive_index_at_589_nm": 1.41, "refractive_index_at_589_nm_by_polarisation": {"across c": 1.4, "along c": 1.42}, "birefringence_at_long_wavelengths": 0.02, "birefringence_at_589_nm": 0.021, "abbe_number": 79, "onset_of_direct_absorption_at_1_per_μm_eV": 6.86, "onset_above_band_gap_eV": 0.14, "onset_of_direct_absorption_at_10_per_μm_eV": 7.75, "direct_absorption_at_589_nm_per_μm": 0, "efficiency_of_an_ideal_solar_cell_0.5_μm_thick_by_direct_absorption_percent": 0.0}, "structure": {"cell": {"a": 7.955, "c": 18.263}, "sites": [["Rb", "3a", 0, 0, 0], ["K", "6c", 0, 0, 0.368], ["In", "9d", 0.5, 0, 0.5], ["F", "18h", 0.1273, 0.8727, 0.1451], ["F", "18h", 0.1384, 0.8616, 0.7253]], "relaxed_in": "r²SCAN", "starting_structure": "a calculated one from the Alexandria database"}, "ground_state": {"method": "r²SCAN", "program": "dft", "energy_above_hull_meV_per_atom": 46, "magnetic_order": "none"}, "notes_on_the_results": {"notes": ["Every transition is moved up by 1.30 eV, which makes the least direct gap 6.72 eV, as in HSE06. That is also its band gap.", "The transition across r²SCAN's least direct gap, at Γ, is forbidden or nearly so: its Kane energy 2|p|²/m is under 0.01 eV. The first transition at that point whose mean Kane energy is 1 eV or more lies 0.11 eV higher.", "Some polarisation reaches 1 per μm at 6.84 eV, and at 7.31 eV all of them do, a spread of 0.47 eV. By axis, it is first reached at 6.84 eV across c and 7.31 eV along c.", "Up to 14 eV, the mean ε₂, smoothed by 0.1 eV, has 5 peaks, of which the lowest in energy and the most prominent are 1.1 at 8.9 eV, 0.87 at 9.6 eV, 1.0 at 10.6 eV and 1.2 at 12.6 eV."]}, "run_times": {"this_property": ["HSE06 single point with band energies (18 atoms, 16 k-points, bands at 2 k-points): 26 s on 16 vCPUs (Intel Xeon).", "r²SCAN single point with independent-particle optics (18 atoms, 4×4×4 k-mesh, 141 bands, k·p interpolation between the k-points): 54 s on 4 vCPUs (Intel Xeon).", "r²SCAN single point with independent-particle optics (18 atoms, 4×4×4 k-mesh, 1 k-point for the optics, 40 empty bands): 22 s on 4 vCPUs (Intel Xeon).", "Together these used 12 vCPU-minutes."]}}